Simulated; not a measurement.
{"formula": "V2RhAu", "space_group": "P4/mmm", "property": "electric field gradients and quadrupole couplings", "method": {"name": "r²SCAN", "program": "dft", "known_error": "These runs use the DFT code's usual PAW data, as the ground state did."}, "notes": ["The gradients are for atoms at rest. Vzz is the tensor's principal value of largest size. A coupling is the size of eQVzz/h, for the isotope's tabulated quadrupole moment Q (Stone, IAEA, INDC(NDS)-0833, 2021).", "Spin–orbit coupling is left out, which can move the gradients at and beside Au. In our tests it moved some heavy elements' by next to nothing, and Bi's in Bi₂Se₃ by over half.", "The gradients are those of the magnetic state, whose order, uneven filling of the orbitals or slight distortion can give a site a gradient or an asymmetry that the structure's symmetry forbids. Where it makes a site's atoms differ, the largest is given. An NQR line leaves out the hyperfine field of that order, which would split it.", "The remaining notes are on the crystal's structure and ground state.", "r²SCAN can give a metal moments that are too large, or that the real one lacks, and can choose the wrong order."], "caution": "Some of these results are doubtful; see the notes after them.", "structure": {"cell": {"a": 3.851, "c": 3.897}, "sites": [["V", "2e", 0, 0.5, 0.5], ["Rh", "1a", 0, 0, 0], ["Au", "1c", 0.5, 0.5, 0]], "relaxed_in": "r²SCAN", "starting_structure": "a calculated one from the Alexandria database"}, "values": {"sites": {"V": {"Vzz_1e21_V_per_m2": 1.96, "asymmetry": 0.1, "isotope": "51V", "quadrupole_coupling_size_MHz": 2.47, "highest_NQR_line_MHz": 0.528}, "Rh": {"Vzz_1e21_V_per_m2": 0.41, "asymmetry": 0.0}, "Au": {"Vzz_1e21_V_per_m2": 0.55, "asymmetry": 0.0, "Vzz_axis": "along c", "isotope": "197Au", "quadrupole_coupling_size_MHz": 7.31, "highest_NQR_line_MHz": 3.66}}}, "ground_state": {"method": "r²SCAN", "program": "dft", "energy_above_hull_meV_per_atom": 78, "magnetic_order": "antiferromagnetic"}, "notes_on_the_results": {"notes": ["At Au, a coarser mesh of k-points changes the gradient by 7%.", "By Löwdin's projections in the DFT code, Au's d orbitals hold 9.48 electrons, and dxy + dx²−y² − (dxz + dyz)/2 − dz² is 0.00, with z along the axis of Vzz. These counts move charge from anions to cations, so they compare only between sites with like neighbours, and to about 0.03 electron. A positive imbalance makes Vzz more positive, but uneven p orbitals, which aren't counted, often outweigh it.", "The gradient at Au is less sure than the known error says. Those of linear gold(I) were 11 to 38% too small, and those of square-planar gold(III) up to 1.9 mm/s off, most of all where the measured one is near zero.", "At V and Rh, a coarser mesh of k-points may change the gradient by up to a quarter, or by 0.04 × 10²¹ V/m² where it is small."]}, "run_times": {"this_property": ["r²SCAN single point with electric field gradients (4 atoms, 17,100 k-points, spin-polarised): 2.8 min on 16 vCPUs (Intel Xeon).", "r²SCAN single point with electric field gradients on a coarser k-mesh as a check (4 atoms, 6,750 k-points, spin-polarised): 3.2 min on 4 vCPUs (Intel Xeon).", "r²SCAN single point (4 atoms, 4,050 k-points, spin-polarised): 43 s on 16 vCPUs (AMD EPYC).", "Together these used 68 vCPU-minutes."]}}